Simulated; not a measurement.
{"formula": "Ca2MnPt4Ge3", "space_group": "P-4m2", "property": "Bader charges", "method": {"name": "r²SCAN, with Bader's analysis of the density", "program": "our DFT code", "known_error": "In our tests on over 100 crystals, our DFT code's and VASP's mean charges of an element differed by 0.01 e in the median, and by about 0.3 e at most, in perchlorates, where our DFT code's match a calculation with all the electrons."}, "notes": ["Sites are numbered by element in the order of the structure's list, and are given only where an element's atoms differ by 0.05 e or more.", "A Bader charge is not an oxidation state: in a salt it's usually smaller, and in an alloy it also counts how the atoms share the space.", "Our own script averages the atoms' charges, and gives any maximum of the density on a bond between two like atoms of a non-metal or metalloid to those atoms.", "Electrons between the atoms, as in an electride, count as an atom's unless the density has a maximum there.", "The values leave out spin–orbit coupling.", "The remaining notes are on the crystal's structure and ground state.", "r²SCAN can give a metal moments that are too large, or that the real one lacks, and can choose the wrong order."], "values": {"mean_charges_e": {"Ca": 1.46, "Mn": 0.84, "Pt": -1.15, "Ge": 0.28}, "charges_of_unlike_sites_e": {"Pt1": -0.84, "Pt2": -0.84, "Pt3": -1.46, "Ge1": 0.17, "Ge2": 0.33}, "mean_basin_volumes_Å3": {"Ca": 13.4, "Mn": 12.7, "Pt": 24.6, "Ge": 16.4}}, "structure": {"cell": {"a": 4.227, "c": 10.468}, "sites": [["Ca", "2g", 0, 0.5, 0.2526], ["Mn", "1a", 0, 0, 0], ["Pt", "1c", 0.5, 0.5, 0.5], ["Pt", "1d", 0, 0, 0.5], ["Pt", "2g", 0, 0.5, 0.8636], ["Ge", "1b", 0.5, 0.5, 0], ["Ge", "2g", 0, 0.5, 0.632]], "relaxed_in": "r²SCAN", "starting_structure": "a calculated one from the Alexandria database"}, "ground_state": {"method": "r²SCAN", "program": "our DFT code", "energy_above_hull_meV_per_atom": 26, "magnetic_order": "antiferromagnetic"}, "run_times": {"this_property": ["Our DFT code, r²SCAN single point with Bader charges (20 atoms, 243 k-points, spin-polarised): 81 s on 16 vCPUs (AMD EPYC)."]}}